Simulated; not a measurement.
{"series": "CH3CH(CH3)O*, on the clean faces of conductors", "what_changes": "the face", "about": "These values are gathered from the members' own records, and the series may have further members that aren't given here. A pair of members is compared in the methods that have both. The methods disagree on it if two put it in opposite orders, each by more than any stated margin, and it's otherwise too close to tell if one is within that margin. Signs are counted likewise. A percentage is null where the mean size is within the margin. Agreement between methods doesn't show that they're right.", "quantities": [{"quantity": "the energy of 3 CH4(g) + H2O(g) → CH3CH(CH3)O* + 3.5 H2(g), in eV", "methods_and_checks": ["Plane-wave PAW DFT. rev-vdW-DF2 made the structures and vibrations, from starts that learned potentials proposed, and r²SCAN+rVV10, optB88-vdW and RPBE are single points on those structures. optB88-vdW is close kin to rev-vdW-DF2, so their agreement shows little, and RPBE has no dispersion, so it binds large fragments too weakly. A star marks what is adsorbed. Each fragment is alone in its cell on a clean face, where a film that grows is crowded and rough. Energies are electronic, with no zero-point energy unless they say so. Against 9 binding energies of H, O and small molecules on Ru, Rh and Ir, derived from measurements, the mean absolute error was 0.33 eV (29% of the mean size) in rev-vdW-DF2, 0.49 (43%) in r²SCAN+rVV10, 0.33 (29%) in optB88-vdW and 0.29 (25%) in RPBE. In rev-vdW-DF2, all of them were too strong. RPBE's error is mostly that of NH₃ and two alkanes, which it binds too weakly or not at all. In rev-vdW-DF2, 7 differences between them of over 0.2 eV (0.61 on average) were 25% off, and 100% had the right sign. So rev-vdW-DF2 missed our pass mark (0.2 eV and 25%, with differences under 50% off and 85% right in sign). Trends between faces are barely tested. No measured case had a halogen, a precursor or a large ligand, or was on Mo or a compound."], "members": [{"member": "Al₃Ti(110)", "rev-vdW-DF2": 0.57, "r²SCAN+rVV10": 0.76, "optB88-vdW": 0.43, "RPBE": 1.75}, {"member": "C49-TiSi₂(021)", "rev-vdW-DF2": 0.44, "r²SCAN+rVV10": 0.56, "optB88-vdW": 0.32, "RPBE": 1.81}, {"member": "C54-TiSi₂(111)", "rev-vdW-DF2": 0.98, "r²SCAN+rVV10": 1.17, "optB88-vdW": 0.88, "RPBE": 2.26}, {"member": "C54-TiSi₂(131)", "rev-vdW-DF2": 0.16, "r²SCAN+rVV10": 0.38, "optB88-vdW": 0.01, "RPBE": 1.3}, {"member": "Co(0001)", "rev-vdW-DF2": 1.09, "r²SCAN+rVV10": 1.03, "optB88-vdW": 0.97, "RPBE": 2.54}, {"member": "Cu(111)", "rev-vdW-DF2": 1.67, "r²SCAN+rVV10": 1.6, "optB88-vdW": 1.54, "RPBE": 3.09}, {"member": "Ir(111)", "rev-vdW-DF2": 1.82, "r²SCAN+rVV10": 1.86, "optB88-vdW": 1.73, "RPBE": 3.33}, {"member": "Mo(110)", "rev-vdW-DF2": 0.23, "r²SCAN+rVV10": 0.29, "optB88-vdW": 0.1, "RPBE": 1.69}, {"member": "Ni(111)", "rev-vdW-DF2": 1.27, "r²SCAN+rVV10": 1.14, "optB88-vdW": 1.15, "RPBE": 2.74}, {"member": "Pt(111)", "rev-vdW-DF2": 2.23, "r²SCAN+rVV10": 2.16, "optB88-vdW": 2.15, "RPBE": 3.85}, {"member": "Rh(111)", "rev-vdW-DF2": 1.54, "r²SCAN+rVV10": 1.56, "optB88-vdW": 1.43, "RPBE": 3.03}, {"member": "Ru(0001)", "rev-vdW-DF2": 1.05, "r²SCAN+rVV10": 1.11, "optB88-vdW": 0.96, "RPBE": 2.53}, {"member": "TiN(100)", "rev-vdW-DF2": 0.84, "r²SCAN+rVV10": 0.87, "optB88-vdW": 0.64, "RPBE": 1.94}, {"member": "Ti₅Si₃(0001)", "note": "It has no spin in r²SCAN+rVV10, which would make the slab a stronger magnet. Its energy includes rev-vdW-DF2's change with spin less the clean slab's, of -0.03 eV. It had the program's warning on its electronic state: unconfirmed state.", "rev-vdW-DF2": -0.72, "r²SCAN+rVV10": -0.61, "optB88-vdW": -0.81, "RPBE": 0.94}, {"member": "W(110)", "rev-vdW-DF2": 0.3, "r²SCAN+rVV10": 0.32, "optB88-vdW": 0.2, "RPBE": 1.77}, {"member": "γ-TiAl(110)", "rev-vdW-DF2": 0.62, "r²SCAN+rVV10": 0.83, "optB88-vdW": 0.47, "RPBE": 1.84}], "agreement": {"margin": 0.05, "all methods but RPBE": {"on_each_member's_sign": {"agree": 15, "disagree": 0, "too_close_to_tell": 1}, "on_each_pair's_order": {"agree": 109, "disagree": 4, "too_close_to_tell": 7}}, "all methods": {"on_each_member's_sign": {"agree": 14, "disagree": 1, "too_close_to_tell": 1}, "on_each_pair's_order": {"agree": 105, "disagree": 5, "too_close_to_tell": 10}}, "r²SCAN+rVV10 against rev-vdW-DF2": {"on_each_member's_sign": {"agree": 16, "disagree": 0}, "on_each_pair's_order": {"agree": 109, "disagree": 4, "too_close_to_tell": 7}, "mean_difference": 0.0588, "mean_absolute_difference_as_percent_of_the_mean_size": 10.3, "mean_absolute_difference_in_changes_between_members_as_percent_of_their_mean_size": 14.9}, "optB88-vdW against rev-vdW-DF2": {"on_each_member's_sign": {"agree": 15, "disagree": 0, "too_close_to_tell": 1}, "on_each_pair's_order": {"agree": 118, "disagree": 0, "too_close_to_tell": 2}, "mean_difference": -0.12, "mean_absolute_difference_as_percent_of_the_mean_size": 12.4, "mean_absolute_difference_in_changes_between_members_as_percent_of_their_mean_size": 4.0}, "RPBE against rev-vdW-DF2": {"on_each_member's_sign": {"agree": 15, "disagree": 1}, "on_each_pair's_order": {"agree": 114, "disagree": 1, "too_close_to_tell": 5}, "mean_difference": 1.4, "mean_absolute_difference_as_percent_of_the_mean_size": 143.7, "mean_absolute_difference_in_changes_between_members_as_percent_of_their_mean_size": 22.2}}}]}